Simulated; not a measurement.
{"formula": "NaSr2Cd2Sb3", "space_group": "Pnma", "property": "Bader charges", "method": {"name": "r²SCAN+rVV10, with Bader's analysis of the density", "program": "our DFT code", "known_error": "In our tests on over 100 crystals, our DFT code's and VASP's mean charges of an element differed by 0.01 e in the median, and by about 0.3 e at most, in perchlorates, where our DFT code's match a calculation with all the electrons."}, "notes": ["Sites are numbered by element in the order of the structure's list, and are given only where an element's atoms differ by 0.05 e or more.", "A Bader charge is not an oxidation state: in a salt it's usually smaller, and in an alloy it also counts how the atoms share the space.", "Our own script averages the atoms' charges, and gives any maximum of the density on a bond between two like atoms of a non-metal or metalloid to those atoms.", "The values leave out spin–orbit coupling.", "The remaining notes are on the crystal's structure and ground state.", "Without spin–orbit coupling, a narrow gap in r²SCAN+rVV10 of a compound of Sb, Te, Hg or Tl can be too wide as well as too narrow.", "With spin–orbit coupling a gap in r²SCAN+rVV10 is usually too narrow, so it needn't be nearer the real one than the gap without."], "caution": "The crystal's structure or ground state is in some doubt; see the notes after the results.", "structure": {"cell": {"a": 12.626, "b": 4.769, "c": 16.154}, "sites": [["Na", "4c", 0.0982, 0.25, 0.0528], ["Sr", "4c", 0.1261, 0.25, 0.7868], ["Sr", "4c", 0.3933, 0.25, 0.9271], ["Cd", "4c", 0.144, 0.25, 0.2836], ["Cd", "4c", 0.1932, 0.25, 0.5803], ["Sb", "4c", 0.3019, 0.25, 0.4241], ["Sb", "4c", 0.3688, 0.25, 0.6917], ["Sb", "4c", 0.4286, 0.25, 0.1312]], "relaxed_in": "r²SCAN+rVV10", "starting_structure": "a calculated one from the Materials Cloud three-dimensional crystals database, as copied in the data set Massive Atomic Diversity"}, "values": {"mean_charges_e": {"Na": 0.84, "Sr": 1.4, "Cd": 0.12, "Sb": -1.3}, "charges_of_unlike_sites_e": {"Sb1": -1.46, "Sb2": -1.12, "Sb3": -1.3}, "mean_basin_volumes_Å3": {"Na": 11.8, "Sr": 20.6, "Cd": 24.9, "Sb": 46.8}}, "ground_state": {"method": "r²SCAN+rVV10", "program": "our DFT code", "energy_above_hull_meV_per_atom": 0, "magnetic_order": "none"}, "notes_on_the_results": {"notes": ["The remaining notes are on the crystal's structure and ground state.", "The ground state's band edges weren't searched for again with spin–orbit coupling, so its gap with that may be too wide."]}, "run_times": {"this_property": ["Our DFT code, r²SCAN+rVV10 single point with Bader charges (32 atoms, 48 k-points): 57 s on 16 vCPUs (AMD EPYC)."]}}